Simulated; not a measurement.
{"material": "amorphous SiO₂/largely crystalline HfO₂ with an oxide layer of 75% Mo and 25% Ti", "family": "dipole layers between amorphous silica and largely crystalline hafnia", "design": {"dopant": "Mo", "codopant": "Ti", "share": 25}, "added_cations_1e14_per_cm2": {"Mo": 5.44, "Ti": 1.81}, "method": "Learned potentials made this structure. NEP89 quenched the two films, and PET-MAD relaxed them, and then, with every mass set to 25 u, melted the middle of the stack at 5000 K, held it at 3200 K for 4.5 ps, cooled it to 1400 K in 9 ps and then to 100 K, and relaxed it. r²SCAN at 500 eV (PAW, Γ point, dipole correction) then relaxed it for up to 12 steps, towards 0.12 eV/Å. Atoms tagged 0 stayed where the potentials put them, and those tagged 2 moved as one body. The undoped stacks' and crystalline oxides' values were calculated beforehand in the DFT code, with the same PAW files. A threshold shift is the vacuum step of a blank, which is the same stack with a layer of HfO₂, less this stack's.", "check_against_measurements": "This method missed its check: for six elements, differences between mean shifts were 0.32 V off, where 0.25 was allowed and predicting no change gives 0.44. That supports a large change's direction, and not its size. The other quantities are unchecked. No measured shift was compared for Mo. Measured with Ti alone, in other stacks: about +0.25 V for 1 nm of its oxide (Maeng et al., Applied Physics Letters 96, 082905, 2010).", "limits": "There is no silicon channel, gate metal or fixed charge, and the layer was put at the interface by hand. The potentials have no explicit long-range electrostatics. PET-MAD's energies favour large dipoles more than r²SCAN's do, so it probably exaggerates differences between layers. The slab's free faces can set its gap. The melt's height is fixed by an assumed volume for each oxide, which the added thickness mostly repeats.", "note": "This is one small glass. Its step scatters from glass to glass by 0.6 to 1.2 V, depending on the layer, so only the mean of many is a prediction. A state's shares are as the DFT code divides it among the atoms, and another division would give other shares.", "zero_of_the_shifts": "The blank only adds HfO₂ to HfO₂, which should shift nothing, yet its vacuum step lies 0.26 ± 0.05 V from that of the stack with no layer, for an unknown cause. So the zero of these shifts is unsure by about that much, and those from the blank were mostly more negative than the measured ones.", "threshold_shift_of_all_cells_V": {"mean": -0.298, "standard_error": 0.073, "cells": 119, "mean_from_the_stack_with_no_layer": -0.015}, "r2SCAN": {"vacuum_step_hafnia_less_silica_eV": -1.63, "slab_gap_eV": 2.361, "highest_filled_state_shares": {"Si": 0.0, "O": 0.95, "Hf": 0.04, "Mo": 0.0, "Ti": 0.0}, "lowest_empty_state_shares": {"Si": 0.0, "O": 0.36, "Hf": 0.04, "Mo": 0.59, "Ti": 0.0}, "threshold_shift_V": -0.391, "largest_force_left_eV_per_angstrom": 0.119, "dopants": {"Mo": {"effective_coordination_number": 4.36, "oxygen_bond_angstrom": 1.808, "share_of_its_oxygens_on_Si": 0.19, "share_of_its_oxygens_on_Hf": 0.44}, "Ti": {"effective_coordination_number": 5.24, "oxygen_bond_angstrom": 1.934, "share_of_its_oxygens_on_Si": 0.0, "share_of_its_oxygens_on_Hf": 0.64}}, "Si_O_Si_bridges": 45, "oxygens_on_one_Si": 6, "O_O_bonds": 0}, "structure_from_the_learned_potentials": {"cell_angstrom": [10.5, 10.5, 30.0], "elements": "Si O O Si O O Si O O O O O O O O O O O Si Si O Si O O O O Si Si O O Si O O Si Si O Si O Si Si O O O O Si Si O O O O O O O Si Si O O O Si Si Si O O Si O O O Si O O O Si O Hf Hf O Hf O O O Hf O O Hf O O O O O O Hf Hf Hf O O O O Hf O Hf Hf O O Hf Hf O O Hf O Hf Hf O Hf O Hf O Hf O O O O O Hf O O Hf O O O Hf O O O O O O O O O O O Hf O Hf Mo O Mo Mo O O O O O O O O Mo O O O O Mo O O O O Ti O O O O Ti O Mo", "tags": "110110010111001001101111011001000100010100000111100100100011011010001010111222122112212221121211222211121221122221121111221122121121211221221112111111111111111111111111111111", "positions_angstrom": [[5.146, 9.406, 10.802], [3.549, 6.8, 9.543], [6.627, 9.704, 5.273], [0.083, 0.865, 11.14], [7.637, 6.482, 11.962], [6.718, 4.893, 7.467], [4.509, 2.993, 8.18], [5.889, 2.907, 9.007], [7.6, 8.615, 7.565], [1.397, 0.984, 12.106], [5.192, 5.632, 11.249], [7.194, 0.343, 13.62], [5.556, 5.339, 5.129], [1.045, 4.351, 5.79], [3.999, 9.834, 9.753], [8.348, 3.036, 8.13], [1.243, 9.675, 5.404], [7.454, 4.624, 10.108], [0.956, 6.298, 11.05], [0.204, 8.68, 6.18], [4.586, 8.086, 11.552], [8.695, 10.264, 13.306], [5.337, 0.039, 11.905], [0.904, 7.551, 10.012], [4.457, 6.346, 7.249], [9.278, 0.583, 12.039], [3.924, 6.665, 11.104], [7.862, 9.688, 6.35], [9.864, 2.401, 6.093], [0.69, 4.901, 10.221], [4.021, 10.445, 8.289], [7.293, 3.114, 5.682], [2.915, 6.08, 5.156], [0.969, 3.342, 9.787], [3.371, 5.82, 8.312], [4.822, 3.277, 6.6], [7.117, 3.914, 8.71], [6.55, 9.411, 9.983], [1.555, 5.878, 6.046], [6.737, 5.922, 10.762], [3.652, 4.265, 8.729], [3.831, 10.454, 5.169], [1.917, 5.953, 7.627], [3.85, 1.557, 8.379], [6.113, 4.17, 6.128], [2.374, 2.295, 12.182], [6.727, 6.963, 9.51], [10.291, 6.576, 12.157], [0.101, 2.679, 15.45], [1.891, 1.73, 6.022], [5.171, 9.845, 7.308], [2.313, 2.937, 10.668], [8.015, 0.734, 6.838], [0.844, 2.901, 6.526], [8.881, 7.081, 12.812], [9.223, 9.119, 5.672], [2.683, 10.059, 7.454], [0.941, 3.118, 8.14], [0.024, 8.749, 9.377], [7.463, 8.354, 9.154], [2.395, 0.167, 5.967], [2.469, 6.282, 11.754], [8.74, 8.695, 12.889], [8.362, 2.306, 6.659], [0.344, 10.164, 10.089], [4.749, 7.971, 5.25], [0.517, 7.113, 5.788], [4.431, 6.442, 5.635], [8.977, 8.37, 9.712], [0.293, 8.938, 7.787], [10.366, 2.28, 10.358], [5.069, 9.499, 5.709], [1.629, 4.222, 16.915], [6.353, 9.118, 20.724], [1.11, 8.954, 20.732], [3.746, 9.126, 23.051], [4.864, 7.377, 23.34], [6.228, 0.374, 24.812], [2.06, 8.366, 18.677], [3.745, 5.631, 23.052], [4.861, 0.376, 23.337], [5.241, 5.663, 19.451], [2.448, 7.383, 20.919], [7.527, 9.12, 24.441], [3.746, 2.128, 23.05], [10.464, 7.318, 21.296], [8.996, 5.623, 23.052], [6.273, 2.12, 22.854], [8.671, 0.37, 24.863], [7.777, 3.843, 20.945], [3.962, 3.809, 19.563], [2.278, 9.124, 24.445], [6.138, 5.822, 17.503], [3.422, 3.878, 24.864], [5.319, 2.075, 19.352], [2.417, 3.884, 20.962], [8.671, 3.869, 24.861], [4.861, 3.879, 23.338], [8.676, 7.372, 24.869], [7.524, 2.12, 24.438], [0.166, 0.828, 16.011], [8.412, 3.588, 14.242], [4.768, 9.182, 19.403], [2.276, 2.126, 24.44], [8.774, 7.228, 18.85], [0.98, 3.877, 24.814], [8.998, 9.12, 23.051], [3.889, 7.286, 19.469], [10.236, 5.715, 19.26], [10.115, 7.372, 23.343], [10.111, 3.872, 23.338], [1.027, 9.115, 22.86], [7.526, 5.621, 24.441], [7.632, 7.418, 20.566], [1.218, 5.636, 20.707], [3.428, 7.379, 24.871], [1.332, 2.148, 20.604], [10.016, 8.976, 19.421], [2.078, 6.915, 16.196], [7.326, 7.365, 17.529], [6.274, 9.118, 22.856], [6.234, 7.372, 24.814], [6.678, 2.097, 20.807], [5.131, 0.403, 21.199], [6.23, 3.875, 24.812], [2.276, 5.627, 24.444], [2.414, 0.114, 20.536], [1.023, 2.12, 22.856], [5.216, 3.858, 21.22], [9.276, 3.879, 19.415], [6.274, 5.622, 22.856], [0.248, 2.577, 19.049], [1.024, 5.62, 22.858], [4.374, 6.804, 17.4], [10.386, 3.911, 21.181], [3.422, 0.378, 24.862], [8.995, 2.119, 23.048], [4.125, 0.384, 17.572], [0.984, 7.371, 24.819], [0.98, 0.376, 24.813], [7.684, 0.269, 21.037], [6.665, 5.577, 20.837], [5.162, 7.396, 21.221], [10.112, 0.371, 23.338], [8.406, 4.925, 15.264], [2.889, 2.097, 19.244], [3.879, 0.71, 15.851], [5.662, 1.378, 13.135], [6.429, 2.682, 12.464], [7.688, 5.312, 18.953], [9.04, 4.511, 16.856], [1.324, 9.632, 16.211], [1.743, 3.296, 13.294], [2.685, 5.546, 19.081], [8.221, 1.946, 19.304], [9.591, 0.025, 14.631], [1.385, 3.97, 15.046], [10.051, 7.581, 17.155], [8.697, 6.552, 14.335], [10.308, 0.433, 20.941], [7.655, 9.554, 18.974], [1.222, 8.101, 17.085], [5.21, 1.691, 14.993], [3.15, 4.715, 15.08], [9.672, 0.483, 17.741], [4.504, 4.159, 17.532], [4.038, 0.57, 19.569], [3.865, 1.924, 12.693], [6.644, 5.136, 15.68], [0.301, 5.236, 14.72], [2.259, 1.457, 15.658], [3.185, 5.226, 16.845], [3.921, 9.744, 15.022], [8.974, 0.182, 19.432]]}, "structure_after_r2SCAN": {"cell_angstrom": [10.5, 10.5, 30.0], "elements": "Si O O Si O O Si O O O O O O O O O O O Si Si O Si O O O O Si Si O O Si O O Si Si O Si O Si Si O O O O Si Si O O O O O O O Si Si O O O Si Si Si O O Si O O O Si O O O Si O Hf Hf O Hf O O O Hf O O Hf O O O O O O Hf Hf Hf O O O O Hf O Hf Hf O O Hf Hf O O Hf O Hf Hf O Hf O Hf O Hf O O O O O Hf O O Hf O O O Hf O O O O O O O O O O O Hf O Hf Mo O Mo Mo O O O O O O O O Mo O O O O Mo O O O O Ti O O O O Ti O Mo", "tags": "110110010111001001101111011001000100010100000111100100100011011010001010111222122112212221121211222211121221122221121111221122121121211221221112111111111111111111111111111111", "positions_angstrom": [[5.166, 9.407, 10.785], [3.567, 6.794, 9.547], [6.627, 9.704, 5.273], [0.147, 0.862, 11.124], [7.66, 6.483, 11.962], [6.718, 4.893, 7.467], [4.509, 2.993, 8.18], [5.886, 2.914, 9.012], [7.6, 8.615, 7.565], [1.477, 0.963, 12.076], [5.221, 5.635, 11.242], [7.256, 0.353, 13.58], [5.556, 5.339, 5.129], [1.045, 4.351, 5.79], [4.005, 9.83, 9.752], [8.348, 3.036, 8.13], [1.243, 9.675, 5.404], [7.476, 4.622, 10.104], [0.999, 6.303, 11.033], [0.204, 8.68, 6.18], [4.622, 8.089, 11.546], [8.747, 10.259, 13.27], [5.377, 0.05, 11.874], [0.932, 7.549, 9.991], [4.457, 6.346, 7.249], [9.34, 0.569, 12.01], [3.956, 6.67, 11.104], [7.862, 9.688, 6.35], [9.864, 2.401, 6.093], [0.764, 4.895, 10.22], [4.021, 10.445, 8.289], [7.293, 3.114, 5.682], [2.915, 6.08, 5.156], [1.016, 3.336, 9.775], [3.371, 5.82, 8.312], [4.822, 3.277, 6.6], [7.117, 3.914, 8.71], [6.567, 9.411, 9.971], [1.555, 5.878, 6.046], [6.767, 5.922, 10.758], [3.652, 4.265, 8.729], [3.831, 10.454, 5.169], [1.917, 5.953, 7.627], [3.85, 1.557, 8.379], [6.113, 4.17, 6.128], [2.45, 2.277, 12.113], [6.764, 6.961, 9.508], [10.321, 6.576, 12.12], [0.285, 2.599, 15.335], [1.891, 1.73, 6.022], [5.171, 9.845, 7.308], [2.384, 2.896, 10.598], [8.015, 0.734, 6.838], [0.844, 2.901, 6.526], [8.922, 7.082, 12.78], [9.223, 9.119, 5.672], [2.683, 10.059, 7.454], [0.941, 3.118, 8.14], [0.048, 8.754, 9.375], [7.489, 8.358, 9.152], [2.395, 0.167, 5.967], [2.498, 6.304, 11.759], [8.764, 8.689, 12.867], [8.362, 2.306, 6.659], [0.401, 10.167, 10.066], [4.749, 7.971, 5.25], [0.517, 7.113, 5.788], [4.431, 6.442, 5.635], [9.0, 8.393, 9.716], [0.293, 8.938, 7.787], [10.42, 2.287, 10.373], [5.069, 9.499, 5.709], [1.82, 4.187, 16.791], [6.641, 8.93, 20.54], [1.394, 8.785, 20.544], [4.058, 8.945, 22.866], [5.175, 7.197, 23.154], [6.54, 0.194, 24.627], [2.333, 8.244, 18.471], [4.056, 5.45, 22.866], [5.173, 0.196, 23.152], [5.504, 5.488, 19.278], [2.733, 7.226, 20.724], [7.839, 8.939, 24.255], [4.058, 1.948, 22.864], [10.757, 7.146, 21.102], [9.308, 5.443, 22.866], [6.584, 1.94, 22.668], [8.983, 0.19, 24.677], [8.068, 3.679, 20.79], [4.235, 3.645, 19.377], [2.59, 8.944, 24.259], [6.405, 5.639, 17.33], [3.734, 3.697, 24.678], [5.599, 1.901, 19.156], [2.707, 3.725, 20.773], [8.983, 3.688, 24.676], [5.173, 3.698, 23.152], [8.988, 7.191, 24.683], [7.835, 1.939, 24.253], [0.342, 0.734, 15.905], [8.677, 3.575, 14.002], [5.062, 9.004, 19.23], [2.588, 1.946, 24.254], [9.065, 7.027, 18.657], [1.292, 3.696, 24.628], [9.31, 8.939, 22.865], [4.173, 7.122, 19.281], [10.495, 5.523, 19.098], [10.427, 7.191, 23.158], [10.423, 3.691, 23.153], [1.339, 8.934, 22.675], [7.838, 5.44, 24.255], [7.922, 7.241, 20.373], [1.502, 5.465, 20.514], [3.739, 7.198, 24.685], [1.602, 1.986, 20.412], [10.269, 8.811, 19.256], [2.427, 6.847, 15.977], [7.631, 7.152, 17.319], [6.586, 8.937, 22.671], [6.546, 7.191, 24.628], [6.957, 1.939, 20.618], [5.426, 0.236, 21.012], [6.542, 3.694, 24.626], [2.587, 5.446, 24.258], [2.7, -0.063, 20.353], [1.334, 1.94, 22.67], [5.513, 3.674, 21.027], [9.54, 3.688, 19.237], [6.586, 5.441, 22.67], [0.534, 2.416, 18.846], [1.336, 5.44, 22.672], [4.661, 6.65, 17.238], [10.685, 3.708, 20.993], [3.734, 0.197, 24.677], [9.307, 1.938, 22.862], [4.331, 0.166, 17.419], [1.296, 7.19, 24.633], [1.292, 0.196, 24.628], [7.984, 0.091, 20.88], [6.946, 5.406, 20.652], [5.46, 7.214, 21.036], [10.424, 0.19, 23.153], [8.607, 4.835, 15.114], [3.172, 1.931, 19.08], [4.048, 0.627, 15.731], [5.743, 1.396, 13.069], [6.515, 2.673, 12.351], [7.941, 5.124, 18.783], [9.223, 4.357, 16.7], [1.476, 9.504, 15.981], [1.792, 3.316, 13.17], [2.948, 5.402, 18.905], [8.488, 1.78, 19.16], [9.66, -0.0, 14.584], [1.497, 3.93, 14.939], [10.379, 7.358, 17.006], [8.798, 6.528, 14.299], [10.6, 0.26, 20.773], [7.897, 9.372, 18.807], [1.508, 7.979, 16.873], [5.335, 1.705, 14.945], [3.32, 4.561, 14.931], [9.902, 0.338, 17.62], [4.727, 4.0, 17.35], [4.316, 0.4, 19.394], [3.934, 1.947, 12.664], [6.824, 4.927, 15.503], [0.443, 5.232, 14.648], [2.423, 1.359, 15.618], [3.423, 5.097, 16.668], [4.082, 9.732, 14.782], [9.22, -0.019, 19.302]]}, "run_times": ["melt and quench of 2 cells with the learned potential PET-MAD, 64 runs (174 atoms): 2,381 to 6,620 s each on 4 vCPUs (AMD EPYC, Intel Xeon).", "r²SCAN relaxation, 127 runs (174 atoms): 99 to 1,526 s each on 16 vCPUs (AMD EPYC, Intel Xeon).", "HSE06 single point, 4 runs (174 atoms): 614 to 946 s each on 16 vCPUs (AMD EPYC, Intel Xeon)."]}